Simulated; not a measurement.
{"formula": "LuAuAl", "space_group": "P-62m", "property": "orbital make-up of the electronic states", "method": {"name": "r²SCAN, with Löwdin's projections of the states", "program": "our DFT code", "known_error": "In our tests on 61 crystals, our DFT code and VASP agreed within 0.05 eV on a centre and 1 point on a share nine times in ten, but another choice of orbitals often changes a share by 10 to 60% of itself, and typically moves a centre by 0.1 eV, or by 0.3 for an early metal's d and 0.7 for a metal's p."}, "notes": ["Our DFT code projects the states on free atoms' orbitals, made orthogonal by Löwdin's method, and our own script averages over energy, so counts and shares are approximate.", "A shell's centre is the mean energy of the middle 80% of its filled states, over all its element's atoms, and its marks are the means around their 10% and 90% points. Its count includes its share of the bonds, so a formally empty shell has one too.", "Energies are from the Fermi level, and states are counted down to −12 eV, or −17 for Lu 5d and Al 3p. A shell may have gaps between its marks, so its centre is a mean and needn't be a level. Weight in a distant band can pull a mark far out, and the centre too.", "Densities of states are of both spins, and are converged to about 5%, except beside narrow peaks and in dips. Those at the Fermi level are averaged over about 0.1 eV, so beside a steep edge they take in its tail.", "The rest of the states lies in shells that aren't named, such as most elements' outer s, or in no orbital, as between the atoms. Most metals' empty p shells aren't projected on, so their neighbours' counts and shares take in part of that weight.", "The d shell of Lu is wide enough to take in part of the neighbours' states, so its weight in the filled states and at the Fermi level can be too high.", "r²SCAN puts Lu's filled 4f levels too high, so their centre is too shallow.", "These states are calculated without spin–orbit coupling, which would split Au 5d and Lu 4f."], "structure": {"cell": {"a": 7.129, "c": 4.048}, "sites": [["Lu", "3f", 0.4144, 0, 0], ["Au", "1a", 0, 0, 0], ["Au", "2d", "1/3", "2/3", 0.5], ["Al", "3g", 0.7577, 0, 0.5]], "relaxed_in": "r²SCAN", "starting_structure": "a calculated one from the Materials Project"}, "values": {"filled_shells": {"Lu 5d": {"electrons_per_atom": 2.2, "centre_eV": -2.79, "lower_mark_eV": -6.5, "upper_mark_eV": -0.3}, "Lu 4f": {"electrons_per_atom": 14.0, "centre_eV": -5.03, "lower_mark_eV": -5.2, "upper_mark_eV": -4.9}, "Au 5d": {"electrons_per_atom": 9.5, "centre_eV": -5.61, "lower_mark_eV": -6.4, "upper_mark_eV": -4.5}, "Al 3p": {"electrons_per_atom": 2.5, "centre_eV": -3.04, "lower_mark_eV": -7.0, "upper_mark_eV": -0.4}}, "states_at_the_fermi_level_per_eV_per_atom": 0.48, "mean_states_per_eV_per_atom_in_ranges_from_the_fermi_level": {"−1.5 to 0 eV": 0.53, "−0.3 to 0 eV": 0.55, "0 to 0.3 eV": 0.37, "0 to 1.5 eV": 0.34}, "shares_at_the_fermi_level_percent": {"Lu 5d": 47, "Al 3p": 32, "Au 5d": 5, "the rest": 16}, "states_at_the_fermi_level_per_eV_per_atom_of_its_element": {"Lu 5d": 0.69, "Lu 4f": 0.003, "Au 5d": 0.077, "Al 3p": 0.46}}, "ground_state": {"method": "r²SCAN", "program": "our DFT code", "energy_above_hull_meV_per_atom": 0, "magnetic_order": "none"}, "notes_on_the_results": {"notes": ["Within 1.5 eV of the Fermi level the density of states, per eV and atom and averaged over about 0.1 eV, is highest (0.63) at −0.65 eV. It stays above half of that from −1.98 to +0.23 eV, which reaches beyond those 1.5 eV. Within 1.5 eV of the Fermi level it is lowest (0.22) at +0.95 eV."]}, "run_times": {"this_property": ["Our DFT code, r²SCAN single point with density of states (9 atoms, 324 k-points, 1,936-point k-mesh for the density of states): 23 s on 16 vCPUs (AMD EPYC)."]}}